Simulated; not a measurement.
{"formula": "Mg2SiS4", "space_group": "I-42m", "property": "electric field gradients and quadrupole couplings", "method": {"name": "r²SCAN", "program": "dft", "known_error": "In our tests on 74 crystals, 83 quadrupole couplings of various elements lay typically 10% from the measured ones, and within 25% four times in five, though small ones can be far off."}, "notes": ["The gradients are for atoms at rest. Vzz is the tensor's principal value of largest size. A coupling is the size of eQVzz/h, for the isotope's tabulated quadrupole moment Q (Stone, IAEA, INDC(NDS)-0833, 2021).", "The remaining notes are on the crystal's structure and ground state.", "The gap in r²SCAN is typically 20 to 30% too narrow, by our tests."], "caution": "The crystal's structure or ground state is in some doubt; see the notes after the results.", "structure": {"cell": {"a": 5.913, "c": 9.379}, "sites": [["Mg", "4d", 0, 0.5, 0.25], ["Si", "2a", 0, 0, 0], ["S", "8i", 0.2193, 0.2193, 0.115]], "relaxed_in": "r²SCAN", "starting_structure": "a calculated one from the Alexandria database"}, "values": {"sites": {"Mg": {"Vzz_1e21_V_per_m2": 0.8, "asymmetry": 0.0, "Vzz_axis": "along c", "isotope": "25Mg", "quadrupole_coupling_size_MHz": 3.86, "highest_NQR_line_MHz": 1.16}, "Si": {"Vzz_1e21_V_per_m2": 0.74, "asymmetry": 0.0}, "S": {"Vzz_1e21_V_per_m2": 10.5, "asymmetry": 0.46, "isotope": "33S", "quadrupole_coupling_size_MHz": 17.6, "highest_NQR_line_MHz": 9.09}}}, "ground_state": {"method": "r²SCAN", "program": "dft", "energy_above_hull_meV_per_atom": 53, "magnetic_order": "none"}, "notes_on_the_results": {"notes": ["The remaining notes are on the crystal's structure and ground state.", "The crystal lies 53 meV per atom above another structure of this formula, one from the Materials Project in space group Pnma."]}, "run_times": {"this_property": ["r²SCAN single point with electric field gradients (7 atoms, 245 k-points): 6 s on 4 vCPUs (AMD EPYC)."]}}